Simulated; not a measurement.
{"formula": "TlCaCeBr6", "space_group": "P-31c", "property": "relaxed structure and formation energy", "method": {"name": "r²SCAN+U (U = 1 eV on Ce)", "program": "dft", "known_error": "On oxides and halides of Ce and uranium in our tests, it missed measured formation enthalpies by 0.04 eV per atom on average."}, "notes": ["A learned potential took the relaxation's first steps, and DFT finished it. No distortion of lower symmetry was looked for, except any that an order of spins or orbitals brings, so the crystal may be unstable against one.", "The values with spin–orbit coupling rest on a further run, with no atom moved and the spins started along c. All the others leave it out.", "The hull is built from a list of measured and predicted phases of these elements, in the same method. Most of those were relaxed by a learned potential and then loosely by DFT, which in a few left the potential's cell as it was.", "The energies of the metals with a U, and of O₂, F₂ and Cl₂, each have a shift that is fitted to measured formation enthalpies.", "The formation energy is relative to hcp Tl, fcc Ca, Ce's fitted energy and solid Br₂.", "Our list of phases has no other structure of this formula, so none was compared.", "The electrons with a U may settle in several states, and this is the lowest that a search found in this cell. The moment on Ce is the spin alone, without the orbital moment, which opposes the spin and is usually larger.", "The formation energy isn't corrected for spin–orbit coupling.", "In our tests on UO₂, CeO₂ and CeF₃, the gap in r²SCAN+U was about 1 to 3 eV too narrow (against the measured gaps in Chen and Kaltsoyannis, J. Phys. Chem. C 126, 11426, 2022; Lukens et al., Chemical Science, 2023; and Itoh et al., Journal of Luminescence, 2009).", "r²SCAN+U can choose the wrong magnetic order, or give one to a crystal that really has none."], "caution": "Some of these results are doubtful; see the notes after them.", "values": {"formation_energy_eV_per_atom": -1.979, "energy_above_hull_meV_per_atom": 25, "band_gap_eV": 2.13, "gap_is_direct": true, "least_direct_gap_eV": 2.13, "density_g_per_cm3": 4.13, "volume_Å3_per_atom": 38.6, "magnetic_order": "ferromagnetic", "kind_of_order_is_decided_in_this_method": false, "net_moment_μB_per_formula_unit": 1.0, "band_gap_with_spin_orbit_eV": 2.04, "dimensions_of_bonding": 3, "is_polar": false, "nearest_neighbours_Å": {"Ca–Br": 2.9, "Ce–Br": 2.93, "Tl–Br": 3.34}, "neighbours": {"Tl": "6 Br at 3.34 Å [TlBr₆ octahedron]", "Ca": "6 Br at 2.90 Å [CaBr₆ octahedron, angles 83 to 95°]", "Ce": "6 Br at 2.93 Å [CeBr₆ octahedron, angles 83 to 95°]", "Br": "1 Ca at 2.90 Å, 1 Ce at 2.93 Å and 1 Tl at 3.34 Å"}, "lowest_mixture_of_other_formulas": [{"formula": "Tl2CeBr5", "space_group": "Pnma", "share_of_atoms": 0.444, "formation_energy_eV_per_atom": -1.652, "structure_is_from": "Alexandria"}, {"formula": "CaBr2", "space_group": "R-3m", "share_of_atoms": 0.333, "formation_energy_eV_per_atom": -2.313, "structure_is_from": "Alexandria"}, {"formula": "CeBr3", "space_group": "P6_3/m", "share_of_atoms": 0.222, "formation_energy_eV_per_atom": -2.246, "structure_is_from": "the Materials Project"}], "energy_above_that_mixture_meV_per_atom": 25}, "structure": {"cell": {"a": 7.563, "c": 14.025}, "sites": [["Tl", "2b", 0, 0, 0], ["Ca", "2c", "1/3", "2/3", 0.25], ["Ce", "2d", "2/3", "1/3", 0.25], ["Br", "12i", 0.0027, 0.3686, 0.1324]], "relaxed_in": "r²SCAN+U (U = 1 eV on Ce)", "before_relaxation": {"source": "a calculated one from the Alexandria database", "space_group": "P-31c", "cell": {"a": 7.609, "c": 14.313}, "sites": [["Tl", "2b", 0, 0, 0], ["Ca", "2c", "1/3", "2/3", 0.25], ["Ce", "2d", "2/3", "1/3", 0.25], ["Br", "12i", 0.0011, 0.3686, 0.1346]]}}, "notes_on_the_results": {"notes": ["Through its 6 Br, Tl shares corners with 6 Ca and 6 Ce. Through its 6 Br, Ca shares edges with 3 Ce, and corners with 6 Tl. Through its 6 Br, Ce shares edges with 3 Ca, and corners with 6 Tl.", "The CaBr₂ in the mixture lies 8 meV per atom below a measured form, which is in space group Pnnm (COD 4031227).", "The magnetic order is undecided, since the lowest states are too close to rank with confidence. The spins lie 7.6 Å or more apart and hardly couple, so they would be paramagnetic at all but the lowest temperatures.", "Occupations of the f shells' natural orbitals, out of 1 for each spin, with U = 1 eV on Ce: Ce, majority 1.00, 0.04, 0.03 × 2, 0.01 × 3 and minority 0.02 × 3, 0.01 × 3, 0.00.", "The band gap is direct, at M. Both edges of the gap belong to the majority spin. The valence bands are as high at Γ, to within 0.01 eV."]}, "run_times": {"relaxation_and_ground_state": ["The learned potential PET-MAD, first guess at the structure, which DFT may not use (18 atoms): 15 s on 4 vCPUs (AMD EPYC).", "r²SCAN+U single point, 8 runs (18 atoms): from 42 s (18 k-points, light settings) to 1.7 min (18 k-points, spin-polarised) on 4 vCPUs (Intel Xeon), summing to 8.2 min.", "r²SCAN+U single point, 4 runs (36 atoms, spin-polarised, light settings): from 21 s (9 k-points) to 1.7 min (16 k-points) on 16 vCPUs (Intel Xeon), summing to 3.8 min.", "r²SCAN+U search for the lowest filling of the orbitals, 2 runs (18 atoms, spin-polarised, light settings): 29 s (4 k-points) and 37 s (2×2×2 k-mesh) on 4 vCPUs (Intel Xeon).", "r²SCAN+U relaxation, 3 runs (18 atoms, spin-polarised): from 60 s (75 k-points, 2 steps) to 82 s (18 k-points, 6 steps) on 16 vCPUs (Intel Xeon), summing to 3.7 min.", "r²SCAN+U single point with band energies, 3 runs (18 atoms, spin-polarised): from 20 s (12 k-points, bands at 11 k-points) to 67 s (75 k-points, bands at 23 k-points) on 16 vCPUs, summing to 2.3 min.", "r²SCAN+U+SOC single point with band energies (18 atoms, 12 k-points, bands at 11 k-points): 3.2 min on 16 vCPUs (Intel Xeon).", "Together these used 4.1 vCPU-hours."]}}